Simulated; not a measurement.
{"formula": "PtVS2", "space_group": "P6_3/mmc", "property": "band gap", "method": {"name": "HSE06, without phonons or spin–orbit coupling, but for the values that name the coupling", "program": "dft", "known_error": "In our tests HSE06 closed several narrow gaps, of up to 0.3 eV, and an optical one of 0.75 eV. A zero can also be false where the real crystal has a lower symmetry."}, "notes": ["The calculation keeps the crystal's symmetry, so it could miss a gap that needs orbitals or charges to order, or atoms to pair."], "values": {"band_gap_eV": 0.0, "band_gap_with_spin_orbit_eV": 0.0}, "structure": {"cell": {"a": 3.097, "c": 14.944}, "sites": [["Pt", "2a", 0, 0, 0], ["V", "2c", "1/3", "2/3", 0.25], ["S", "4e", 0, 0, 0.1522]], "relaxed_in": "r²SCAN", "starting_structure": "a calculated one from the Alexandria database"}, "ground_state": {"method": "r²SCAN", "program": "dft", "energy_above_hull_meV_per_atom": 128, "band_gap_eV": 0.0, "band_gap_with_spin_orbit_eV": 0.0, "magnetic_order": "none"}, "notes_on_the_results": {"notes": ["When HSE06 is made self-consistent with spin–orbit coupling, there is still no gap."]}, "run_times": {"this_property": ["HSE06 single point with band energies (8 atoms, 162 k-points, bands at 4 k-points): 26 s on 16 vCPUs (AMD EPYC).", "HSE06 single point (8 atoms, 162 k-points): 10 s on 16 vCPUs (AMD EPYC).", "r²SCAN+SOC single point with band energies (8 atoms, 363 k-points, with a search for the band edges over many further k-points): 13 s on 16 vCPUs (AMD EPYC).", "HSE06+SOC single point with band energies (8 atoms, 162 k-points, bands at 2 k-points): 2.6 min on 16 vCPUs (AMD EPYC).", "Together these used 55 vCPU-minutes."]}}